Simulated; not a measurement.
{"material": "amorphous SiO₂/largely crystalline HfO₂ with an oxide layer of 75% In and 25% Ca", "family": "dipole layers between amorphous silica and largely crystalline hafnia", "design": {"dopant": "Ca", "codopant": "In", "share": 75}, "added_cations_1e14_per_cm2": {"Ca": 1.81, "In": 5.44}, "method": "Learned potentials made this structure. NEP89 quenched the two films, and PET-MAD relaxed them, and then, with every mass set to 25 u, melted the middle of the stack at 5000 K, held it at 3200 K for 4.5 ps, cooled it to 1400 K in 9 ps and then to 100 K, and relaxed it. r²SCAN at 500 eV (PAW, Γ point, dipole correction) then relaxed it for up to 12 steps, towards 0.12 eV/Å. Atoms tagged 0 stayed where the potentials put them, and those tagged 2 moved as one body. The undoped stacks' and crystalline oxides' values were calculated beforehand in the DFT code, with the same PAW files. A threshold shift is the vacuum step of a blank, which is the same stack with a layer of HfO₂, less this stack's.", "check_against_measurements": "This method missed its check: for six elements, differences between mean shifts were 0.32 V off, where 0.25 was allowed and predicting no change gives 0.44. That supports a large change's direction, and not its size. The other quantities are unchecked. No measured shift was compared for Ca. No measured shift was compared for In.", "limits": "There is no silicon channel, gate metal or fixed charge, and the layer was put at the interface by hand. The potentials have no explicit long-range electrostatics. PET-MAD's energies favour large dipoles more than r²SCAN's do, so it probably exaggerates differences between layers. The slab's free faces can set its gap. The melt's height is fixed by an assumed volume for each oxide, which the added thickness mostly repeats.", "note": "This is one small glass. Its step scatters from glass to glass by 0.6 to 1.2 V, depending on the layer, so only the mean of many is a prediction. A state's shares are as the DFT code divides it among the atoms, and another division would give other shares.", "zero_of_the_shifts": "The blank only adds HfO₂ to HfO₂, which should shift nothing, yet its vacuum step lies 0.26 ± 0.05 V from that of the stack with no layer, for an unknown cause. So the zero of these shifts is unsure by about that much, and those from the blank were mostly more negative than the measured ones.", "threshold_shift_of_all_cells_V": {"mean": -0.485, "standard_error": 0.079, "cells": 127, "mean_from_the_stack_with_no_layer": -0.219}, "r2SCAN": {"vacuum_step_hafnia_less_silica_eV": 0.055, "slab_gap_eV": 3.103, "highest_filled_state_shares": {"Si": 0.0, "O": 0.95, "Hf": 0.04, "In": 0.01, "Ca": 0.0}, "lowest_empty_state_shares": {"Si": 0.03, "O": 0.54, "Hf": 0.04, "In": 0.38, "Ca": 0.01}, "threshold_shift_V": -1.451, "largest_force_left_eV_per_angstrom": 0.341, "dopants": {"Ca": {"effective_coordination_number": 3.55, "oxygen_bond_angstrom": 2.275, "share_of_its_oxygens_on_Si": 0.62, "share_of_its_oxygens_on_Hf": 0.38}, "In": {"effective_coordination_number": 4.62, "oxygen_bond_angstrom": 2.112, "share_of_its_oxygens_on_Si": 0.24, "share_of_its_oxygens_on_Hf": 0.62}}, "Si_O_Si_bridges": 44, "oxygens_on_one_Si": 8, "O_O_bonds": 0}, "structure_from_the_learned_potentials": {"cell_angstrom": [10.5, 10.5, 28.0], "elements": "Si O O Si O O O O O O O O O O Si O O O O Si O Si O Si O O O Si O O Si O Si Si O O O O O Si O O Si Si Si Si Si O O O O O O Si Si O O O Si Si Si Si O O O O O O Si Si O O O O Hf O O Hf Hf O O Hf O O O O O Hf Hf O O Hf Hf O O Hf O O O O O Hf O O O Hf Hf Hf O O Hf O O O Hf O O O O O O O O Hf O Hf Hf Hf Hf O O O O O O O O Hf Hf Hf Hf O O O In In O O O O O Ca O O O In In In O Ca O O In", "tags": "1001111100110100100000001010110110011001000101000001100100111100111110012212212222211111122211212111212122211212122211221122112121112212122211111111111111111111111", "positions_angstrom": [[5.659, 5.224, 9.72], [6.033, 1.217, 6.108], [3.886, 8.082, 8.424], [3.202, 4.766, 11.852], [1.524, 0.748, 11.697], [10.041, 4.564, 13.429], [10.217, 0.662, 9.61], [6.342, 3.731, 9.796], [4.447, 2.524, 7.834], [1.002, 2.716, 5.071], [2.925, 3.146, 11.995], [7.646, 1.641, 10.614], [8.086, 0.843, 7.794], [1.477, 7.636, 9.57], [3.244, 1.565, 8.364], [6.092, 9.52, 7.64], [10.218, 2.553, 11.662], [9.304, 9.105, 7.843], [6.905, 5.936, 5.836], [1.547, 9.244, 5.675], [5.449, 5.414, 8.087], [9.769, 4.477, 8.304], [0.288, 3.91, 7.204], [2.596, 6.413, 5.798], [6.644, 10.272, 12.193], [10.462, 9.365, 5.396], [8.08, 9.7, 9.971], [6.982, 0.121, 6.81], [3.565, 5.226, 13.363], [4.328, 5.081, 10.692], [2.14, 1.703, 5.686], [8.164, 4.037, 11.656], [4.466, 8.804, 14.591], [4.805, 9.402, 8.611], [7.857, 9.764, 5.742], [8.892, 3.404, 9.113], [1.868, 5.571, 11.323], [8.753, 5.523, 7.614], [1.642, 5.239, 5.2], [2.868, 1.652, 11.418], [5.622, 3.816, 5.935], [9.032, 7.354, 5.779], [8.516, 5.862, 6.05], [7.893, 0.204, 11.304], [4.952, 2.414, 6.284], [10.49, 1.025, 11.25], [9.152, 8.893, 6.207], [4.192, 6.049, 5.778], [2.104, 0.169, 5.134], [2.278, 7.878, 5.093], [9.487, 4.816, 5.188], [2.813, 1.914, 9.829], [10.048, 6.974, 11.277], [5.515, 5.344, 6.451], [2.284, 7.912, 8.175], [5.142, 9.473, 10.217], [2.138, 6.531, 7.353], [2.01, 1.713, 7.322], [9.001, 10.436, 8.805], [0.804, 6.384, 10.438], [9.242, 3.358, 12.744], [7.769, 3.234, 10.302], [3.814, 0.082, 8.202], [1.738, 9.137, 7.278], [0.089, 5.409, 9.338], [9.354, 0.118, 11.999], [6.636, 6.38, 10.194], [4.126, 0.734, 11.888], [5.084, 9.907, 11.799], [0.465, 4.179, 5.613], [3.65, 2.209, 5.336], [2.941, 9.424, 14.716], [7.434, 10.206, 22.862], [2.186, 3.195, 22.88], [7.758, 8.423, 18.773], [2.187, 10.2, 22.868], [4.63, 6.692, 22.929], [2.382, 8.558, 18.787], [6.059, 3.195, 21.388], [9.874, 3.199, 22.926], [7.434, 3.202, 22.856], [0.814, 10.2, 21.396], [9.876, 6.702, 22.92], [8.857, 3.219, 19.153], [8.254, 10.346, 15.677], [1.801, 2.947, 14.893], [3.611, 3.175, 18.747], [5.17, 3.287, 17.306], [7.704, 5.023, 18.766], [2.186, 6.702, 22.878], [4.63, 3.19, 22.924], [0.816, 3.201, 21.405], [2.536, 4.89, 18.797], [8.93, 1.822, 17.029], [10.199, 4.95, 21.11], [5.077, 10.164, 17.496], [2.223, 8.448, 20.916], [1.158, 10.201, 19.323], [6.333, 10.164, 19.215], [3.654, 10.269, 19.03], [7.471, 8.449, 20.911], [10.415, 6.649, 17.495], [10.197, 8.451, 21.104], [1.08, 6.704, 19.182], [2.226, 4.952, 20.923], [8.729, 8.45, 22.493], [3.478, 1.442, 22.501], [7.688, 1.484, 18.808], [6.296, 5.09, 17.256], [7.472, 4.958, 20.907], [2.415, 1.376, 18.807], [4.629, 10.192, 22.926], [8.888, 6.722, 19.006], [9.876, 10.2, 22.919], [8.726, 1.45, 22.49], [7.469, 1.451, 20.904], [0.936, 1.461, 17.386], [6.437, 8.368, 17.225], [10.198, 1.453, 21.106], [4.943, 1.443, 21.105], [3.827, 4.977, 16.764], [5.871, 3.145, 15.384], [4.948, 4.946, 21.114], [3.478, 8.442, 22.502], [6.321, 3.246, 19.129], [4.986, 6.793, 17.429], [8.726, 4.95, 22.493], [9.914, 10.346, 16.938], [6.06, 10.196, 21.394], [1.097, 3.193, 19.323], [3.599, 6.611, 18.894], [9.161, 4.942, 17.244], [2.222, 1.455, 20.916], [4.946, 8.444, 21.111], [6.314, 6.741, 19.223], [7.436, 6.701, 22.872], [0.964, 6.483, 15.464], [0.817, 6.701, 21.402], [6.065, 6.696, 21.399], [3.481, 4.943, 22.506], [10.286, 3.243, 17.734], [5.429, 9.888, 15.333], [3.834, 8.524, 17.322], [1.012, 8.571, 17.255], [1.109, 8.487, 14.967], [7.403, 1.718, 15.337], [7.468, 6.67, 14.182], [9.074, 8.242, 16.998], [8.825, 10.252, 18.736], [4.703, 8.81, 12.919], [6.298, 1.421, 17.311], [8.426, 7.306, 9.641], [0.536, 10.483, 15.26], [8.452, 2.382, 13.716], [1.171, 4.788, 17.335], [2.256, 4.87, 15.176], [9.38, 6.456, 13.3], [7.782, 8.412, 15.229], [3.709, 1.269, 16.967], [5.688, 5.305, 14.409], [4.752, 7.299, 15.205], [9.73, 8.263, 14.11], [2.252, 1.095, 15.454]]}, "structure_after_r2SCAN": {"cell_angstrom": [10.5, 10.5, 28.0], "elements": "Si O O Si O O O O O O O O O O Si O O O O Si O Si O Si O O O Si O O Si O Si Si O O O O O Si O O Si Si Si Si Si O O O O O O Si Si O O O Si Si Si Si O O O O O O Si Si O O O O Hf O O Hf Hf O O Hf O O O O O Hf Hf O O Hf Hf O O Hf O O O O O Hf O O O Hf Hf Hf O O Hf O O O Hf O O O O O O O O Hf O Hf Hf Hf Hf O O O O O O O O Hf Hf Hf Hf O O O In In O O O O O Ca O O O In In In O Ca O O In", "tags": "1001111100110100100000001010110110011001000101000001100100111100111110012212212222211111122211212111212122211212122211221122112121112212122211111111111111111111111", "positions_angstrom": [[5.631, 5.197, 9.699], [6.033, 1.217, 6.108], [3.886, 8.082, 8.424], [3.201, 4.766, 11.784], [1.579, 0.77, 11.65], [10.016, 4.623, 13.303], [10.277, 0.664, 9.538], [6.323, 3.714, 9.719], [4.447, 2.524, 7.834], [1.002, 2.716, 5.071], [2.909, 3.154, 12.062], [7.664, 1.677, 10.518], [8.086, 0.843, 7.794], [1.484, 7.63, 9.557], [3.244, 1.565, 8.364], [6.092, 9.52, 7.64], [10.333, 2.655, 11.467], [9.304, 9.105, 7.843], [6.905, 5.936, 5.836], [1.547, 9.244, 5.675], [5.449, 5.414, 8.087], [9.769, 4.477, 8.304], [0.288, 3.91, 7.204], [2.596, 6.413, 5.798], [6.706, 10.361, 12.165], [10.462, 9.365, 5.396], [8.136, 9.735, 9.996], [6.982, 0.121, 6.81], [3.647, 5.328, 13.225], [4.264, 4.972, 10.575], [2.14, 1.703, 5.686], [8.291, 4.189, 11.351], [4.489, 9.088, 14.392], [4.805, 9.402, 8.611], [7.857, 9.764, 5.742], [8.873, 3.324, 8.943], [1.859, 5.542, 11.284], [8.753, 5.523, 7.614], [1.642, 5.239, 5.2], [2.903, 1.697, 11.377], [5.622, 3.816, 5.935], [9.032, 7.354, 5.779], [8.516, 5.862, 6.05], [7.964, 0.3, 11.291], [4.952, 2.414, 6.284], [10.56, 1.094, 11.154], [9.152, 8.893, 6.207], [4.192, 6.049, 5.778], [2.104, 0.169, 5.134], [2.278, 7.878, 5.093], [9.487, 4.816, 5.188], [2.802, 2.006, 9.803], [10.112, 7.019, 11.291], [5.515, 5.344, 6.451], [2.284, 7.912, 8.175], [5.23, 9.517, 10.165], [2.138, 6.531, 7.353], [2.01, 1.713, 7.322], [9.021, 10.438, 8.791], [0.804, 6.388, 10.424], [9.292, 3.492, 12.476], [7.778, 3.246, 10.147], [3.814, 0.082, 8.202], [1.738, 9.137, 7.278], [0.055, 5.389, 9.367], [9.431, 0.241, 11.949], [6.527, 6.371, 10.261], [4.226, 0.852, 11.766], [5.163, 10.016, 11.707], [0.465, 4.179, 5.613], [3.65, 2.209, 5.336], [3.0, 9.775, 14.455], [7.607, 10.616, 22.45], [2.359, 3.605, 22.468], [7.926, 8.89, 18.388], [2.359, 10.61, 22.455], [4.802, 7.102, 22.516], [2.56, 8.919, 18.397], [6.231, 3.605, 20.976], [10.046, 3.609, 22.514], [7.606, 3.612, 22.444], [0.986, 10.61, 20.984], [10.048, 7.112, 22.507], [9.06, 3.644, 18.609], [8.225, 10.729, 15.286], [1.526, 3.439, 15.228], [3.758, 3.549, 18.387], [5.278, 3.691, 16.973], [7.896, 5.416, 18.333], [2.359, 7.112, 22.466], [4.802, 3.6, 22.511], [0.988, 3.611, 20.993], [2.687, 5.297, 18.431], [9.022, 2.299, 16.484], [10.372, 5.36, 20.698], [5.219, 10.577, 17.137], [2.395, 8.858, 20.504], [1.322, 10.524, 18.906], [6.494, 10.536, 18.809], [3.81, 10.71, 18.642], [7.643, 8.859, 20.499], [10.534, 7.105, 17.22], [10.37, 8.861, 20.692], [1.233, 7.136, 18.868], [2.398, 5.362, 20.511], [8.901, 8.86, 22.081], [3.651, 1.852, 22.089], [7.874, 1.984, 18.408], [6.453, 5.454, 16.846], [7.645, 5.368, 20.495], [2.517, 1.753, 18.425], [4.802, 10.602, 22.514], [9.039, 7.148, 18.631], [10.048, 10.61, 22.507], [8.898, 1.86, 22.078], [7.642, 1.861, 20.492], [0.962, 1.715, 17.086], [6.638, 8.745, 16.821], [10.37, 1.863, 20.694], [5.115, 1.853, 20.692], [3.956, 5.35, 16.458], [5.832, 3.489, 14.996], [5.12, 5.356, 20.701], [3.651, 8.852, 22.09], [6.489, 3.672, 18.749], [5.167, 7.17, 17.106], [8.898, 5.36, 22.081], [9.887, 10.862, 16.468], [6.232, 10.606, 20.981], [1.236, 3.641, 18.824], [3.768, 7.0, 18.553], [9.322, 5.406, 16.783], [2.395, 1.865, 20.504], [5.119, 8.854, 20.698], [6.495, 7.143, 18.813], [7.608, 7.111, 22.46], [0.971, 6.786, 14.711], [0.989, 7.111, 20.989], [6.237, 7.106, 20.986], [3.654, 5.353, 22.094], [10.539, 3.686, 17.098], [5.481, 10.227, 14.992], [4.064, 8.918, 17.014], [1.356, 8.667, 16.758], [1.148, 8.871, 14.57], [7.336, 2.056, 14.938], [7.631, 6.905, 14.024], [9.292, 8.763, 16.679], [8.965, 10.757, 18.32], [4.71, 8.902, 12.747], [6.41, 1.848, 16.957], [8.363, 7.311, 9.883], [0.595, 10.885, 14.818], [8.382, 2.45, 13.254], [1.33, 5.419, 16.957], [2.356, 5.288, 14.959], [9.643, 6.611, 13.402], [7.869, 8.75, 14.897], [3.795, 1.67, 16.557], [5.821, 5.639, 14.154], [4.803, 7.584, 14.978], [9.734, 8.608, 13.812], [2.239, 1.512, 15.191]]}, "run_times": ["melt and quench of 2 cells with the learned potential PET-MAD, 64 runs (163 atoms): 2,152 to 5,158 s each on 4 vCPUs (AMD EPYC, Intel Xeon).", "r²SCAN relaxation, 127 runs (163 atoms): 127 to 1,056 s each on 16 vCPUs (AMD EPYC, Intel Xeon).", "HSE06 single point, 4 runs (163 atoms): 449 to 488 s each on 16 vCPUs (AMD EPYC)."]}